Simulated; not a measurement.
{"material": "amorphous Ge₅₅Ta₄₅ oxide", "nominal_atomic_percent": {"Ge": 17.05, "O": 68.99, "Ta": 13.95}, "how_its_cells_were_made": "The learned potential PET-MAD-S 1.6 cooled 6 melts of about 100 atoms (starting temperature 3900 to 4300 K) at 85 to 94 K/ps, with its pressure corrected to DFT's, to 45% of their starting temperature, and then to 300 K in a few ps. VASP, in r²SCAN+rVV10 without spin, then relaxed each glass's atoms and volume at 0 K. Springs kept the hot anions from pairing. So fast a quench leaves more disorder than a real glass has, and the composition may really crystallise or unmix.", "cell": "Number 2 of 6. One cell's values scatter about the glass's.", "atoms_in_the_cell": {"Ge": 17, "O": 69, "Ta": 14}, "structure": {"method": "A learned potential's quench, last relaxed in r²SCAN+rVV10 by our DFT code.", "cubic_cell_side_angstrom": 11.042, "positions_angstrom": {"Ge": [[6.25, 0.86, 7.92], [8.98, 6.83, 8.46], [4.5, 0.71, 1.9], [10.28, 5.29, 4.15], [3.67, 5.68, 10.83], [3.5, 8.58, 9.81], [0.03, 7.7, 10.62], [8.13, 2.42, 9.77], [1.56, 3.55, 7.07], [4.25, 6.36, 2.59], [8.83, 8.82, 5.9], [5.2, 10.03, 5.87], [0.66, 9.12, 4.08], [1.51, 0.31, 2.21], [0.34, 3.19, 2.22], [8.33, 2.31, 1.87], [4.3, 7.46, 7.05]], "O": [[7.82, 9.1, 2.54], [6.79, 5.41, 3.68], [4.31, 3.49, 8.28], [10.2, 8.1, 1.07], [2.29, 1.48, 9.4], [0.02, 0.54, 6.1], [10.34, 8.65, 5.01], [8.6, 7.33, 6.87], [10.87, 0.74, 8.81], [0.5, 6.02, 10.56], [7.18, 3.72, 1.66], [9.95, 7.98, 9.31], [7.6, 8.04, 4.81], [5.42, 5.62, 10.9], [1.37, 8.77, 10.31], [5.01, 5.9, 7.11], [0.16, 6.05, 5.41], [3.63, 6.18, 4.18], [4.69, 4.66, 2.3], [5.76, 10.59, 4.3], [6.86, 3.59, 9.95], [8.77, 2.08, 6.59], [3.15, 6.83, 9.62], [7.58, 6.42, 9.45], [7.36, 4.4, 7.3], [1.2, 3.96, 8.74], [4.98, 8.33, 5.68], [9.16, 9.85, 7.32], [5.51, 7.64, 2.6], [4.41, 8.67, 8.29], [2.56, 7.42, 6.61], [8.55, 1.71, 0.24], [9.02, 4.48, 5.06], [6.04, 2.14, 6.79], [1.26, 1.9, 2.95], [3.15, 6.55, 1.26], [1.33, 0.65, 0.54], [11.0, 3.47, 6.44], [9.37, 6.41, 3.17], [0.3, 10.09, 2.59], [3.2, 4.03, 10.68], [4.24, 1.66, 0.5], [1.8, 10.21, 4.81], [3.15, 10.78, 2.45], [3.86, 10.99, 6.32], [4.93, 8.48, 10.96], [9.9, 5.33, 8.23], [1.65, 10.21, 7.94], [9.7, 3.02, 2.65], [0.44, 3.38, 0.48], [0.61, 4.62, 3.22], [9.14, 4.77, 10.92], [7.31, 1.8, 3.29], [5.32, 3.84, 5.05], [5.14, 1.07, 9.21], [4.8, 2.01, 3.03], [1.54, 7.67, 3.78], [3.16, 10.25, 10.14], [2.46, 4.7, 6.13], [6.43, 10.38, 7.08], [10.45, 10.37, 10.74], [8.45, 10.53, 4.98], [2.27, 2.02, 6.71], [8.91, 0.29, 2.17], [7.77, 9.43, 11.03], [7.4, 6.92, 1.17], [5.87, 10.6, 1.72], [9.57, 3.05, 8.96], [7.85, 0.99, 8.75]], "Ta": [[6.32, 8.76, 1.04], [9.2, 3.89, 6.85], [7.28, 5.3, 10.94], [5.86, 3.58, 3.26], [1.27, 10.83, 9.88], [9.36, 9.81, 0.98], [7.58, 6.99, 3.27], [9.73, 0.58, 7.37], [5.55, 4.02, 6.93], [7.46, 10.84, 3.52], [2.04, 6.35, 5.2], [1.96, 0.17, 6.44], [3.82, 2.36, 9.82], [10.85, 4.35, 10.0]]}}, "density": {"method": "The volume that VASP's r²SCAN+rVV10 gave after the learned potential's quench.", "known_error": "It was 4% from the measured density (root mean square) in 45 oxide glasses and dense films.", "g_per_cm3": 6.01}, "thermal_conductivity": {"method": "Calculated by the harmonic theory of Allen and Feldman, in r²SCAN+rVV10 without spin, by our plane-wave PAW DFT code. That relaxed the cell's atoms again at its volume, to 0.003 eV/Å, and found its force constants by perturbation theory, at 500 eV and Γ. They were interpolated to 4×4×4 wavevectors, with the long-ranged forces of the Born charges. A mode's diffusivity sums its couplings to the others by the heat flux, and we gave that sum's delta function a Gaussian's standard deviation of 1.1 meV, which is four spacings of the lower half of the modes. The modes have Bose–Einstein statistics, and the structure is frozen at every temperature. Anharmonicity, the long free paths of sound waves, any electrons' heat and a film's interfaces are left out.", "known_error": "It usually reads low, and it failed its check on films. For about 55 bulk oxide glasses at room temperature, it gave a median 0.8 of the measured value, and 0.65 to 1.1 for eight in ten. About a quarter of those were measured as diffusivities, which we multiplied by our own heat capacities. For 19 oxide and nitride films the median was 0.8 too, but that range was 0.5 to 1.6, and it predicted the changes between one laboratory's films no better than assuming none. In–Zn and In–Ga–Zn oxides read 0.45 to 0.75, and no oxide of Hf or Zr could be checked. Other temperatures are nearly unchecked, and the cold values can be much lower still, as Si₃N₄'s was at 100 K.", "cautions": ["Some of these results are doubtful; see the notes after them."], "at_300_k_w_per_m_k": 0.629, "along_x_y_and_z_at_300_k_w_per_m_k": [0.591, 0.695, 0.6], "by_temperature_w_per_m_k": {"100 K": 0.351, "150 K": 0.461, "200 K": 0.535, "250 K": 0.588, "300 K": 0.629, "400 K": 0.684, "500 K": 0.717, "600 K": 0.738}, "notes_on_the_results": {"cautions": ["In this cell, some interpolated modes away from Γ are imaginary, and are left out."]}}, "dielectric_response": {"method": "Perturbation theory in r²SCAN+rVV10 by our DFT code, on a shifted 2×2×2 mesh, with the ions' part from the harmonic modes at Γ. One soft mode can dominate that part in a cell.", "known_error": "These weren't themselves checked against measurements. In 356 oxide cells both constants were a median 2% above those of a method in VASP, whose static constant erred by about 25% against measured oxides. That one was 1.6 to 1.8 times too high for five of nine films with much La or Zr, and only 0.4 to 0.6 of the four highest measured constants, those of Nb₂O₅, SrTa₂O₆, LaLuO₃ and a bismuth borate.", "electronic_dielectric_constant": 3.65, "static_dielectric_constant": 13.2, "mean_born_charges_e": {"Ge": 3.81, "O": -2.11, "Ta": 5.78}}, "run_times": ["r²SCAN+rVV10 relaxation, perturbation theory with a field and Allen–Feldman sums in our DFT code (100 atoms): 662 s on 16 vCPUs (AMD EPYC)."]}